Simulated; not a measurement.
{"formula": "SrS3", "space_group": "Aea2", "property": "lattice thermal conductivity", "of": {"temperature_K": 300}, "method": {"name": "the phonons' Boltzmann equation by relaxation times, with three-phonon and isotope scattering, and wave-like tunnelling between branches, on forces from r²SCAN+rVV10", "program": "The DFT code and phono3py 4.13, with our own scripts for the force constants", "known_error": "In our tests near 300 K, some in PBEsol, crystals that were too anharmonic for this method or had imaginary modes came out at 0.3 to 4 times the measured value."}, "notes": ["An element's sites are numbered in the order in which the structure lists them.", "Wavevectors q are in the reciprocal axes of the conventional cell.", "The remaining notes are on the crystal's structure and ground state.", "A real form can lie above another if it is made at high pressure or temperature. DFT can also misrank two forms, as r²SCAN puts rutile above anatase, and hcp Co above bcc.", "The gap in r²SCAN+rVV10 is typically 20 to 30% too narrow, by our tests."], "caution": "Some of these results are doubtful; see the notes after them.", "structure": {"cell": {"a": 6.825, "b": 8.121, "c": 7.088}, "sites": [["Sr", "4a", 0, 0, 0], ["S", "4a", 0, 0, 0.4635], ["S", "8b", 0.1394, 0.1673, 0.6405]], "relaxed_in": "r²SCAN+rVV10", "starting_structure": "a calculated one from the Materials Project"}, "values": {"conductivity_W_per_m_K": null}, "ground_state": {"method": "r²SCAN+rVV10", "program": "dft", "energy_above_hull_meV_per_atom": 22, "magnetic_order": "none"}, "notes_on_the_results": {"notes": ["The conductivity isn't settled, since the fitted force constants give imaginary phonons, among them one of 19i cm⁻¹ at q = (0, 1/2, 0) (in the Brillouin zone of Aea2), with 66% of its kinetic energy on S (39% on S1 and 27% on S2) and 34% on Sr, so the crystal may be unstable at 0 K in this method, though the error from the fit or the k-points can be as large in a soft mode.", "With the imaginary modes simply left out, phono3py gives 0.71 W/(m K) at 300 K, as a mean over directions, with principal values from 0.35 to 1.2. That is by relaxation times and tunnelling, and without four-phonon scattering. It may be far off, and counts as no value. In our test in DFT, five real crystals with modes of up to 110i cm⁻¹ came out at 0.3 to 1.9 times their measured conductivities.", "A separate calculation of its harmonic spectrum, by frozen waves, found no imaginary mode at its own wavevectors.", "The remaining notes are on the crystal's structure and ground state.", "Another structure of this formula, one built by analogy with a form of BaS₃, in space group P-42_1m, lies 10 meV per atom below the crystal."]}, "run_times": {"this_property": ["Drawing of randomly displaced supercells: 2 s on 4 vCPUs (AMD EPYC).", "r²SCAN+rVV10 single point, 130 runs: from 4 s (32 atoms, 2×2×2 k-mesh) to 25 s (40 atoms, 18 k-points) on 16 vCPUs (AMD EPYC), summing to 22 min.", "r²SCAN+rVV10 single point, 52 runs: from 10 s (24 atoms, 2×2×2 k-mesh) to 24 s (40 atoms, 4 k-points) on 4 vCPUs (AMD EPYC), summing to 15 min.", "r²SCAN DFPT permittivity and Born charges with their ground state (8 atoms, 128 k-points, further k-points of its own for the field's response): 29 s on 16 vCPUs (Intel Xeon).", "phono3py, harmonic phonons, after a fit of force constants to given forces (8 atoms, 1,458 q-points): 57 s on 16 vCPUs (AMD EPYC).", "phono3py, phonon Boltzmann transport by relaxation times with three-phonon scattering, after a fit of force constants to given forces (8 atoms, 1,458 q-points): 4.1 min on 16 vCPUs (AMD EPYC).", "Together these used 8.5 vCPU-hours."]}}